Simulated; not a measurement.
{"material": "amorphous SiO₂/largely crystalline HfO₂ with an oxide layer of 50% Lu and 50% Yb", "family": "dipole layers between amorphous silica and largely crystalline hafnia", "design": {"dopant": "Lu", "codopant": "Yb", "share": 50}, "added_cations_1e14_per_cm2": {"Lu": 3.63, "Yb": 3.63}, "method": "Learned potentials made this structure. NEP89 quenched the two films, and PET-MAD relaxed them, and then, with every mass set to 25 u, melted the middle of the stack at 5000 K, held it at 3200 K for 4.5 ps, cooled it to 1400 K in 9 ps and then to 100 K, and relaxed it. r²SCAN in VASP at 420 eV (PAW, Γ point, dipole correction) then relaxed it for up to 12 steps, towards 0.12 eV/Å. Atoms tagged 0 stayed where the potentials put them, and those tagged 2 moved as one body. A threshold shift is the vacuum step of a blank, which is the same stack with a layer of HfO₂, less this stack's. The learned potential is poor for open 4f shells, so it melted Lu in place of Yb, and only the DFT relaxation tells the two apart. There Yb is trivalent, with its 4f electrons held in the core, so their levels are left out of the gap. Our DFT code has no PAW file of Eu, Gd or Yb with 4f in the core, so VASP calculated these cells. The undoped ones are our DFT code's.", "check_against_measurements": "This method missed its check: for six elements, differences between mean shifts were 0.32 V off, where 0.25 was allowed and predicting no change gives 0.44. That supports a large change's direction, and not its size. The other quantities are unchecked. No measured shift was compared for Lu. No measured shift was compared for Yb.", "limits": "There is no silicon channel, gate metal or fixed charge, and the layer was put at the interface by hand. The potentials have no explicit long-range electrostatics. PET-MAD's energies favour large dipoles more than r²SCAN's do, so it probably exaggerates differences between layers. The slab's free faces can set its gap. The melt's height is fixed by an assumed volume for each oxide, which the added thickness mostly repeats.", "note": "This is one small glass. Its step scatters from glass to glass by 0.6 to 1.2 V, depending on the layer, so only the mean of many is a prediction. A state's shares are of its weight inside VASP's PAW spheres, and another division would give other shares.", "zero_of_the_shifts": "The blank only adds HfO₂ to HfO₂, which should shift nothing, yet its vacuum step lies 0.26 ± 0.05 V from that of the stack with no layer, for an unknown cause. So the zero of these shifts is unsure by about that much, and those from the blank were mostly more negative than the measured ones.", "threshold_shift_of_all_cells_V": {"mean": -0.288, "standard_error": 0.083, "cells": 128, "mean_from_the_stack_with_no_layer": -0.023}, "r2SCAN": {"vacuum_step_hafnia_less_silica_eV": -1.914, "slab_gap_eV": 3.976, "highest_filled_state_shares": {"O": 0.88, "Si": 0.0, "Hf": 0.03, "Lu": 0.02, "Yb": 0.07}, "lowest_empty_state_shares": {"O": 0.15, "Si": 0.0, "Hf": 0.85, "Lu": 0.0, "Yb": 0.0}, "threshold_shift_V": 0.234, "largest_force_left_eV_per_angstrom": 1.364, "dopants": {"Lu": {"effective_coordination_number": 5.18, "oxygen_bond_angstrom": 2.199, "share_of_its_oxygens_on_Si": 0.4, "share_of_its_oxygens_on_Hf": 0.65}, "Yb": {"effective_coordination_number": 4.6, "oxygen_bond_angstrom": 2.19, "share_of_its_oxygens_on_Si": 0.65, "share_of_its_oxygens_on_Hf": 0.41}}, "Si_O_Si_bridges": 39, "oxygens_on_one_Si": 18, "O_O_bonds": 0}, "structure_from_the_learned_potentials": {"cell_angstrom": [10.5, 10.5, 29.0], "elements": "O O Si O O Si O Si Si O O O Si O O O O O O O O O O Si O O O O O Si Si O Si Si O O O O Si O O O O Si Si O Si Si Si O O Si Si O Si O O O Si O O O Si O Si O O Si O O O Si O O Hf O O O Hf O Hf O O O O O O Hf O O Hf O O O O O Hf O Hf O Hf O Hf O Hf Hf O Hf Hf Hf O Hf O O Hf O O Hf O Hf O Hf O O O O O O O O Hf Hf O Hf O O O O Hf O Hf O O O Lu Yb O Lu O O Yb O O O Yb O O O O O Yb Lu Lu O", "tags": "10111001000001111011110001100110010111100010001010000010110100100001101012122121121112211211112112221122221222212121212211221221111211122221121211111111111111111111", "positions_angstrom": [[0.517, 6.452, 14.725], [4.267, 9.809, 8.716], [3.758, 0.577, 11.976], [2.899, 7.692, 19.632], [3.412, 1.854, 12.9], [1.011, 0.326, 6.668], [6.202, 9.382, 6.795], [6.788, 0.07, 11.624], [4.406, 6.244, 7.137], [1.91, 1.123, 5.567], [3.037, 5.492, 7.528], [6.726, 3.792, 5.108], [10.164, 8.204, 6.556], [1.028, 6.28, 9.963], [0.691, 3.975, 11.536], [2.846, 9.871, 12.671], [8.346, 3.118, 11.644], [7.624, 4.59, 7.526], [1.839, 9.196, 10.324], [7.57, 9.196, 11.245], [5.23, 10.429, 12.036], [3.176, 0.799, 10.441], [8.337, 10.475, 7.786], [10.288, 6.881, 9.097], [7.386, 8.302, 8.834], [1.825, 3.879, 9.217], [0.602, 8.623, 12.942], [5.408, 3.419, 7.389], [9.9, 5.67, 8.091], [1.443, 9.636, 11.86], [1.398, 7.551, 13.956], [10.489, 1.35, 7.374], [3.357, 1.663, 6.094], [1.564, 4.824, 10.498], [8.288, 2.269, 6.454], [2.486, 4.238, 13.71], [3.026, 5.107, 11.192], [6.164, 3.323, 13.152], [7.68, 7.796, 10.354], [9.252, 4.658, 5.604], [2.946, 2.609, 7.375], [0.332, 9.541, 5.942], [4.655, 5.421, 13.32], [2.288, 4.052, 7.703], [7.985, 3.82, 6.135], [8.599, 2.178, 9.09], [7.628, 2.605, 10.314], [4.647, 9.438, 7.174], [2.762, 10.156, 9.306], [0.233, 6.815, 5.921], [1.908, 10.267, 7.893], [6.268, 4.406, 8.379], [8.918, 1.454, 7.692], [4.84, 5.424, 5.771], [7.5, 7.738, 15.483], [10.433, 8.205, 8.17], [8.256, 9.867, 18.041], [6.564, 3.764, 9.814], [7.622, 9.087, 7.449], [9.23, 7.282, 10.262], [4.16, 0.255, 6.321], [5.475, 5.844, 8.346], [1.75, 2.514, 16.86], [4.175, 7.852, 6.927], [10.364, 5.351, 6.559], [8.543, 8.26, 6.396], [1.026, 4.237, 6.702], [3.14, 5.42, 12.772], [6.82, 6.66, 11.047], [4.233, 2.712, 5.177], [6.781, 1.224, 10.509], [5.255, 3.833, 5.793], [1.861, 1.389, 15.732], [6.711, 0.839, 23.832], [1.712, 2.663, 19.787], [6.714, 4.338, 23.842], [1.46, 0.837, 23.833], [0.598, 6.372, 17.951], [2.755, 9.579, 23.464], [3.145, 9.548, 17.902], [1.525, 6.063, 19.783], [9.481, 2.586, 22.073], [7.203, 1.734, 15.384], [5.656, 9.644, 18.33], [3.082, 2.528, 17.874], [9.153, 7.838, 23.885], [6.759, 6.085, 21.88], [8.006, 2.6, 13.645], [5.66, 2.616, 18.308], [6.756, 9.588, 21.875], [4.483, 4.406, 18.164], [0.367, 0.948, 20.248], [2.849, 4.48, 19.454], [0.468, 4.304, 20.252], [6.76, 2.595, 21.878], [2.146, 8.229, 15.242], [1.626, 5.976, 16.338], [1.508, 6.083, 21.88], [2.758, 2.582, 23.466], [6.712, 7.84, 23.834], [1.756, 9.511, 19.661], [2.857, 0.83, 19.809], [8.007, 9.585, 23.459], [4.228, 9.581, 22.073], [0.094, 0.836, 22.359], [8.008, 2.584, 23.463], [8.025, 4.441, 19.488], [8.008, 6.085, 23.466], [2.757, 6.08, 23.468], [0.093, 7.835, 22.36], [3.901, 7.832, 23.891], [9.557, 0.856, 18.651], [3.906, 4.331, 23.892], [0.619, 2.233, 18.025], [5.342, 7.833, 22.363], [3.367, 6.254, 17.335], [4.23, 6.083, 22.08], [4.426, 0.862, 18.478], [1.46, 7.832, 23.836], [0.097, 4.336, 22.363], [6.064, 8.326, 16.099], [7.038, 9.587, 19.805], [9.152, 0.833, 23.884], [9.479, 9.587, 22.067], [5.544, 4.338, 20.204], [3.9, 0.827, 23.886], [1.51, 2.592, 21.879], [0.373, 9.723, 18.234], [8.273, 2.266, 18.018], [8.069, 7.752, 19.702], [6.951, 6.024, 19.834], [5.347, 4.335, 22.367], [7.314, 6.897, 14.15], [7.085, 2.654, 19.77], [8.349, 7.057, 16.691], [4.233, 2.585, 22.079], [1.506, 9.583, 21.877], [9.156, 4.334, 23.886], [5.342, 0.833, 22.361], [0.397, 7.835, 20.206], [4.498, 7.83, 18.354], [1.463, 4.335, 23.841], [4.709, 0.626, 16.397], [9.48, 6.085, 22.076], [7.249, 3.488, 16.498], [6.714, 5.505, 12.797], [5.624, 0.841, 20.203], [1.15, 2.524, 12.913], [2.459, 6.873, 12.967], [8.172, 4.186, 14.773], [2.984, 10.107, 15.818], [5.69, 6.087, 18.26], [9.909, 1.749, 13.973], [5.543, 7.874, 20.181], [4.466, 3.366, 14.269], [7.647, 0.57, 12.897], [1.594, 4.025, 16.339], [8.312, 9.211, 15.12], [8.181, 0.837, 20.15], [5.106, 4.043, 16.244], [9.437, 10.237, 13.549], [9.513, 7.955, 18.156], [6.79, 10.342, 16.359], [0.516, 0.439, 11.992]]}, "structure_after_r2SCAN": {"cell_angstrom": [10.5, 10.5, 29.0], "elements": "O O Si O O Si O Si Si O O O Si O O O O O O O O O O Si O O O O O Si Si O Si Si O O O O Si O O O O Si Si O Si Si Si O O Si Si O Si O O O Si O O O Si O Si O O Si O O O Si O O Hf O O O Hf O Hf O O O O O O Hf O O Hf O O O O O Hf O Hf O Hf O Hf O Hf Hf O Hf Hf Hf O Hf O O Hf O O Hf O Hf O Hf O O O O O O O O Hf Hf O Hf O O O O Hf O Hf O O O Lu Yb O Lu O O Yb O O O Yb O O O O O Yb Lu Lu O", "tags": "10111001000001111011110001100110010111100010001010000010110100100001101012122121121112211211112112221122221222212121212211221221111211122221121211111111111111111111", "positions_angstrom": [[0.261, 6.82, 14.495], [4.267, 9.809, 8.716], [3.756, 0.552, 11.924], [2.911, 8.343, 19.093], [3.468, 1.752, 12.944], [1.011, 0.326, 6.668], [6.202, 9.382, 6.795], [6.73, 0.103, 11.613], [4.406, 6.244, 7.137], [1.91, 1.123, 5.567], [3.037, 5.492, 7.528], [6.726, 3.792, 5.108], [10.164, 8.204, 6.556], [1.029, 6.297, 9.96], [0.715, 4.013, 11.558], [2.757, 9.895, 12.616], [8.418, 3.081, 11.552], [7.624, 4.59, 7.526], [1.852, 9.216, 10.229], [7.706, 9.32, 11.274], [5.176, 10.278, 11.933], [3.174, 0.826, 10.412], [8.337, 10.475, 7.786], [10.288, 6.881, 9.097], [7.386, 8.302, 8.834], [1.818, 3.878, 9.216], [0.485, 8.674, 12.585], [5.408, 3.419, 7.389], [9.9, 5.67, 8.091], [1.393, 9.746, 11.69], [1.285, 7.737, 13.68], [10.489, 1.35, 7.374], [3.357, 1.663, 6.094], [1.569, 4.841, 10.484], [8.288, 2.269, 6.454], [2.585, 4.179, 13.574], [3.04, 5.166, 11.125], [6.152, 3.359, 13.008], [7.728, 7.878, 10.365], [9.252, 4.658, 5.604], [2.946, 2.609, 7.375], [0.332, 9.541, 5.942], [4.683, 5.487, 13.238], [2.288, 4.052, 7.703], [7.985, 3.82, 6.135], [8.599, 2.178, 9.09], [7.606, 2.607, 10.274], [4.647, 9.438, 7.174], [2.779, 10.188, 9.26], [0.233, 6.815, 5.921], [1.908, 10.267, 7.893], [6.268, 4.406, 8.379], [8.918, 1.454, 7.692], [4.84, 5.424, 5.771], [7.289, 8.042, 15.425], [10.433, 8.205, 8.17], [8.244, 10.428, 17.591], [6.554, 3.775, 9.816], [7.622, 9.087, 7.449], [9.26, 7.336, 10.273], [4.16, 0.255, 6.321], [5.475, 5.844, 8.346], [1.728, 3.044, 16.375], [4.175, 7.852, 6.927], [10.364, 5.351, 6.559], [8.543, 8.26, 6.396], [1.026, 4.237, 6.702], [3.187, 5.434, 12.708], [6.853, 6.792, 11.097], [4.233, 2.712, 5.177], [6.724, 1.247, 10.497], [5.255, 3.833, 5.793], [1.834, 1.92, 15.222], [6.727, 1.462, 23.3], [1.68, 3.277, 19.301], [6.73, 4.961, 23.31], [1.475, 1.46, 23.3], [0.552, 6.952, 17.577], [2.771, 10.202, 22.931], [3.148, 10.18, 17.328], [1.641, 6.674, 19.282], [9.497, 3.21, 21.541], [7.22, 2.278, 15.353], [5.659, 10.365, 17.807], [3.114, 3.113, 17.281], [9.168, 8.462, 23.352], [6.775, 6.708, 21.348], [8.008, 2.756, 13.5], [5.662, 3.155, 17.897], [6.772, 10.212, 21.343], [4.545, 5.001, 17.76], [0.353, 1.554, 19.759], [2.874, 4.988, 19.024], [0.486, 4.921, 19.739], [6.776, 3.218, 21.346], [1.977, 8.578, 14.934], [1.598, 6.481, 16.028], [1.523, 6.706, 21.348], [2.774, 3.206, 22.934], [6.727, 8.463, 23.302], [1.787, 10.099, 19.134], [2.844, 1.441, 19.263], [8.023, 10.208, 22.927], [4.243, 10.204, 21.541], [0.109, 1.46, 21.827], [8.024, 3.208, 22.931], [7.963, 5.078, 18.864], [8.024, 6.708, 22.933], [2.772, 6.703, 22.936], [0.109, 8.458, 21.827], [3.917, 8.456, 23.358], [9.547, 1.418, 18.192], [3.922, 4.954, 23.36], [0.65, 2.697, 17.552], [5.358, 8.456, 21.83], [3.304, 6.755, 16.999], [4.246, 6.706, 21.548], [4.397, 1.485, 17.96], [1.475, 8.455, 23.303], [0.112, 4.959, 21.831], [5.834, 8.724, 15.961], [7.005, 10.237, 19.319], [9.168, 1.456, 23.352], [9.495, 10.21, 21.535], [5.578, 4.969, 19.714], [3.916, 1.45, 23.354], [1.526, 3.216, 21.347], [0.348, 10.257, 17.77], [8.374, 2.918, 17.646], [8.098, 8.441, 19.412], [7.01, 6.708, 19.286], [5.363, 4.958, 21.834], [7.081, 7.139, 14.159], [7.106, 3.26, 19.284], [8.077, 7.393, 16.706], [4.248, 3.208, 21.547], [1.522, 10.207, 21.344], [9.171, 4.957, 23.354], [5.357, 1.456, 21.828], [0.428, 8.432, 19.71], [4.568, 8.444, 17.761], [1.479, 4.958, 23.309], [4.675, 1.233, 15.737], [9.496, 6.709, 21.544], [7.415, 4.23, 16.188], [6.731, 5.61, 12.851], [5.59, 1.432, 19.724], [1.157, 2.572, 12.932], [2.433, 6.863, 12.982], [8.234, 4.543, 14.29], [2.986, 10.595, 15.176], [5.649, 6.702, 17.823], [9.804, 1.715, 13.842], [5.55, 8.541, 19.616], [4.554, 3.333, 14.271], [7.404, 0.681, 12.979], [1.425, 4.556, 15.962], [8.168, 9.436, 14.974], [8.166, 1.434, 19.678], [5.28, 4.615, 15.934], [9.296, 10.27, 13.252], [9.488, 8.497, 17.858], [6.75, 10.825, 15.942], [0.527, 0.577, 11.871]]}, "run_times": ["melt and quench of 2 cells with the learned potential PET-MAD, 64 runs (164 atoms): 2,031 to 5,452 s each on 4 vCPUs (AMD EPYC, Intel Xeon).", "r²SCAN relaxation in VASP, 128 runs (164 atoms): 2,058 to 8,592 s each on 16 vCPUs (AMD EPYC, Intel Xeon).", "HSE06 single point in VASP, 4 runs (164 atoms): 1,301 to 2,022 s each on 16 vCPUs (AMD EPYC, Intel Xeon)."]}